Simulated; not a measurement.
{"material": "amorphous Ge₁₆Se₈₄", "family": "selector and phase-change alloys", "design": {"base": "Se", "second": "Ge", "second_percent": 16, "third": null, "third_percent": 0, "fourth": null, "fourth_percent": 0}, "nominal_atomic_percent": {"Ge": 16.0, "Se": 84.0}, "method": "One cell of this glass, which learned potentials quenched from the melt and DFT then relaxed. One cell's values scatter about the glass's. The melts were cooled under a load, which was chosen to bring six trial glasses near their measured densities. So fast a quench leaves more disorder than a real glass has, and the composition may really crystallise or unmix. VASP then calculated the cells in r²SCAN+rVV10 at one k-point, without spin. A cell counts as relaxed if no force is over 0.15 eV/Å. A learned potential proposes how the ions follow a strain or a field, and directions in which it slides are pinned. That can leave one cell's modulus a fifth too high. The moduli are Voigt's averages, an upper bound. Neighbours are counted within 0.4 Å of the sum of their covalent radii but not across four-membered rings, and their means are over the atoms. The mean bond length averages each kind of bond's median. The formation energy is from the elements' crystals and molecules, whose runs had their own cutoff and k-meshes, with no correction. The electrons' responses are plain r²SCAN's. The spectrum is of independent electrons on a finer mesh, with the empty bands raised by HSE06's shift. Tauc's line is fitted where α is 100,000 to 400,000 per cm. The index is at 1550 nm, from that spectrum alone. The index leaves out the defects' absorption, below the Tauc gap or under 0.25 eV in r²SCAN. A nearly gapless cell's index can be a fifth from the others'.", "check_against_measurements": {"summary": "Against measurements on chalcogenide films and glasses, this method's mean error, and its root-mean-square error in a change, were: density 3% low and 4% (32 cases, and 1 with no value); Young's modulus 14% low and 20% (32 cases); index 7% high and 11% (18 cases); dielectric constant κ 4% high and 24% (8 cases, and 2 with no value); Tauc gap 22% low and 29% (27 cases). Over amorphous materials of all sorts, they were 1% high and 2% for 50 bond lengths, and 1% high and 13% for 53 coordination numbers. Between like materials the Tauc gap did no better than predicting no change. There were too few cases to judge dielectric constant κ. No formation energy or thermal conductivity was compared.", "properties": {"density": {"bar": "met", "least_change_taken_as_resolved": "10%"}, "Young's modulus": {"bar": "missed, with an error in a change of 20%, against a bar of 13% and 44% for predicting no change", "least_change_taken_as_resolved": "22%"}, "refractive index": {"bar": "missed, with an error in a change of 11%, against a bar of 3.5% and 22% for predicting no change", "least_change_taken_as_resolved": "13%"}, "mean bond length": {"bar": "missed, with an error in a change of 2.7% among films, against a bar of 2% and 22% for predicting no change", "least_change_taken_as_resolved": "4%"}, "mean coordination number": {"bar": "missed, with an error in a change of 13% (15% among films), against a bar of 10% and 69% for predicting no change", "least_change_taken_as_resolved": "17%"}}, "failed": {"Tauc gap, between like materials": "an error in a change of 29%, against a bar of 9% and 24% for predicting no change"}}, "atoms_in_the_cell": {"Ge": 16, "Se": 84}, "density_g_per_cm3": 4.212, "youngs_modulus_gpa": 13.245, "mean_coordination": 2.32, "mean_bond_length_angstrom": 2.368, "formation_energy_ev_per_atom": -0.055, "static_dielectric_constant": 7.891, "refractive_index": 2.54, "tauc_gap_ev": 1.603, "bulk_modulus_gpa": 10.642, "shear_modulus_gpa": 5.123, "electronic_dielectric_constant": 6.485, "hse06_gap_between_levels_at_gamma_ev": 1.876, "failures": [], "structure_from_the_learned_potential": {"cubic_cell_side_angstrom": 14.53, "positions_angstrom": {"Ge": [[8.222, 12.127, 4.673], [7.935, 11.476, 1.252], [14.143, 8.838, 4.632], [10.494, 3.156, 1.682], [13.211, 8.629, 13.435], [13.656, 5.813, 6.488], [5.73, 6.839, 2.942], [10.75, 6.244, 14.444], [0.975, 4.666, 9.499], [2.073, 4.363, 12.374], [12.241, 8.218, 2.404], [14.459, 14.425, 13.374], [12.608, 3.784, 4.483], [7.565, 8.163, 14.489], [10.982, 0.458, 13.839], [8.836, 4.617, 10.016]], "Se": [[9.279, 14.184, 5.189], [0.25, 7.87, 6.687], [6.345, 6.252, 0.681], [6.086, 11.166, 8.983], [13.316, 5.154, 8.734], [9.463, 7.693, 13.081], [3.737, 9.172, 0.907], [9.857, 4.087, 14.133], [6.366, 2.511, 1.135], [4.408, 3.971, 12.618], [6.255, 14.34, 9.649], [8.997, 0.297, 7.409], [9.027, 3.923, 3.395], [5.62, 1.475, 11.15], [8.175, 9.236, 1.955], [2.634, 10.604, 5.581], [2.63, 3.591, 8.162], [4.717, 13.652, 6.393], [0.573, 11.004, 4.612], [7.357, 2.224, 3.204], [7.123, 5.986, 6.23], [1.563, 12.024, 1.013], [13.32, 12.448, 12.66], [10.824, 14.514, 10.407], [11.754, 1.82, 5.519], [5.138, 0.335, 13.157], [11.547, 2.137, 9.432], [10.476, 6.657, 2.216], [10.017, 0.854, 1.44], [10.799, 3.609, 11.016], [3.772, 8.276, 3.038], [4.122, 14.342, 8.524], [5.235, 5.263, 10.788], [6.515, 9.855, 13.125], [9.347, 0.59, 12.07], [1.735, 0.169, 11.799], [12.78, 3.541, 2.139], [12.167, 9.808, 0.674], [2.882, 4.223, 1.62], [3.337, 12.174, 14.0], [9.61, 11.346, 7.969], [8.67, 10.274, 6.108], [1.121, 4.001, 14.497], [0.612, 1.09, 6.579], [3.42, 5.964, 5.317], [1.107, 13.608, 7.662], [0.758, 14.217, 1.093], [3.374, 0.616, 3.142], [5.427, 9.366, 7.546], [4.935, 4.785, 3.894], [7.104, 0.606, 14.39], [8.192, 10.552, 9.708], [12.922, 1.73, 13.357], [4.943, 0.972, 4.904], [0.294, 4.204, 5.21], [7.226, 3.359, 8.718], [9.649, 12.205, 2.719], [8.247, 11.434, 13.425], [0.941, 9.282, 12.997], [5.956, 12.633, 1.949], [0.613, 2.964, 11.112], [13.601, 0.546, 4.88], [11.852, 9.406, 4.408], [2.283, 12.392, 11.93], [14.422, 7.375, 2.778], [7.504, 7.505, 4.405], [9.873, 6.305, 8.724], [5.979, 11.589, 4.041], [13.454, 9.534, 9.733], [11.594, 12.739, 14.23], [13.005, 6.272, 13.721], [8.386, 2.581, 6.862], [3.402, 8.724, 8.52], [12.79, 11.539, 8.757], [7.853, 7.292, 8.028], [2.109, 2.579, 3.122], [2.235, 10.675, 7.929], [11.911, 9.324, 11.531], [4.104, 5.257, 7.435], [7.366, 5.77, 11.595], [11.544, 5.699, 5.419], [14.186, 13.289, 9.513], [1.784, 6.322, 11.009], [2.459, 7.781, 13.968]]}}, "structure_relaxed_by_dft": {"cubic_cell_side_angstrom": 14.539, "positions_angstrom": {"Ge": [[8.083, 12.164, 4.687], [7.804, 11.442, 1.251], [14.256, 8.813, 4.604], [10.525, 3.146, 1.684], [13.242, 8.623, 13.412], [13.673, 5.822, 6.494], [5.706, 6.834, 2.911], [10.809, 6.222, 14.45], [0.924, 4.69, 9.494], [2.092, 4.306, 12.372], [12.289, 8.205, 2.388], [14.501, 14.379, 13.348], [12.596, 3.798, 4.485], [7.589, 8.118, 14.468], [11.03, 0.459, 13.868], [8.749, 4.629, 9.933]], "Se": [[9.163, 14.22, 5.204], [0.372, 7.83, 6.66], [6.268, 6.255, 0.633], [6.273, 11.312, 9.167], [13.28, 5.22, 8.751], [9.505, 7.65, 13.077], [3.694, 9.204, 0.898], [9.927, 4.062, 14.122], [6.264, 2.414, 1.234], [4.432, 4.077, 12.647], [6.351, 14.481, 9.691], [9.068, 0.381, 7.418], [9.043, 3.967, 3.344], [5.673, 1.633, 11.165], [8.196, 9.201, 1.92], [2.703, 10.535, 5.795], [2.599, 3.68, 8.117], [4.727, 13.67, 6.459], [0.766, 10.946, 4.603], [7.359, 2.236, 3.249], [7.073, 5.99, 6.177], [1.668, 12.026, 0.935], [13.32, 12.418, 12.671], [10.777, 14.48, 10.415], [11.725, 1.854, 5.554], [5.166, 0.402, 13.127], [11.522, 2.103, 9.418], [10.521, 6.638, 2.215], [10.077, 0.84, 1.486], [10.704, 3.591, 10.945], [3.739, 8.268, 3.029], [4.195, 14.232, 8.65], [5.16, 5.431, 10.807], [6.541, 9.8, 13.081], [9.365, 0.59, 12.117], [1.772, 0.167, 11.784], [12.816, 3.55, 2.145], [12.153, 9.776, 0.642], [2.856, 4.177, 1.65], [3.47, 12.223, 13.973], [9.679, 11.234, 7.883], [8.526, 10.26, 6.079], [1.147, 3.869, 14.491], [0.599, 1.081, 6.609], [3.328, 6.003, 5.285], [1.131, 13.603, 7.675], [0.834, 14.225, 1.035], [3.434, 0.621, 3.218], [5.405, 9.627, 7.707], [4.899, 4.793, 3.929], [7.104, 0.572, 14.416], [8.36, 10.466, 9.717], [12.972, 1.694, 13.316], [4.986, 1.0, 4.978], [0.272, 4.148, 5.256], [7.119, 3.437, 8.617], [9.489, 12.259, 2.713], [8.186, 11.447, 13.434], [0.955, 9.326, 13.0], [5.731, 12.42, 1.943], [0.618, 2.945, 11.074], [13.556, 0.548, 4.928], [11.962, 9.411, 4.404], [2.438, 12.416, 11.885], [14.485, 7.366, 2.719], [7.526, 7.478, 4.323], [9.818, 6.34, 8.667], [5.882, 11.44, 4.064], [13.432, 9.516, 9.67], [11.668, 12.758, 14.312], [13.09, 6.276, 13.761], [8.406, 2.641, 6.836], [3.456, 8.904, 8.793], [12.771, 11.557, 8.746], [7.802, 7.322, 7.971], [2.085, 2.543, 3.16], [2.039, 10.649, 8.101], [11.924, 9.253, 11.483], [4.016, 5.41, 7.439], [7.35, 5.788, 11.561], [11.571, 5.757, 5.396], [14.194, 13.289, 9.507], [1.79, 6.298, 11.022], [2.495, 7.812, 13.913]]}}, "run_times": ["melt and quench on a learned NEP in LAMMPS, and an anneal on PET-MAD-S 1.6, 6 runs (100 atoms): 1,034 to 1,225 s each on 4 vCPUs (AMD EPYC).", "r²SCAN+rVV10 relaxation in VASP, 6 runs (100 atoms): 461 to 2,660 s each on 16 vCPUs (AMD EPYC, Intel Xeon).", "r²SCAN response to a field in VASP, 4 runs (100 atoms): 1,039 to 2,802 s each on 16 vCPUs (AMD EPYC, Intel Xeon).", "r²SCAN+rVV10 force constants in VASP, 4 runs (100 atoms): 502 to 746 s each on 16 vCPUs (AMD EPYC, Intel Xeon).", "r²SCAN+rVV10 elastic constants in VASP, 6 runs (100 atoms): 768 to 1,265 s each on 16 vCPUs (AMD EPYC, Intel Xeon).", "HSE06 levels in VASP, 4 runs (100 atoms): 193 to 287 s each on 16 vCPUs (AMD EPYC, Intel Xeon).", "r²SCAN optical spectrum in VASP, 4 runs (100 atoms): 425 to 730 s each on 16 vCPUs (AMD EPYC, Intel Xeon)."]}